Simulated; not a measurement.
{"material": "amorphous SiO₂/largely crystalline HfO₂ with an oxide layer of 50% B and 50% Sr", "family": "dipole layers between amorphous silica and largely crystalline hafnia", "design": {"dopant": "B", "codopant": "Sr", "share": 50}, "added_cations_1e14_per_cm2": {"B": 3.63, "Sr": 3.63}, "method": "Learned potentials made this structure. NEP89 quenched the two films, and PET-MAD relaxed them, and then, with every mass set to 25 u, melted the middle of the stack at 5000 K, held it at 3200 K for 4.5 ps, cooled it to 1400 K in 9 ps and then to 100 K, and relaxed it. r²SCAN at 500 eV (PAW, Γ point, dipole correction) then relaxed it for up to 12 steps, towards 0.12 eV/Å. Atoms tagged 0 stayed where the potentials put them, and those tagged 2 moved as one body. The undoped stacks' and crystalline oxides' values were calculated beforehand in the DFT code, with the same PAW files. A threshold shift is the vacuum step of a blank, which is the same stack with a layer of HfO₂, less this stack's.", "check_against_measurements": "This method missed its check: for six elements, differences between mean shifts were 0.32 V off, where 0.25 was allowed and predicting no change gives 0.44. That supports a large change's direction, and not its size. The other quantities are unchecked. No measured shift was compared for B. Measured with Sr alone, in other stacks: the most negative of five caps of unknown dose (Kirsch et al., Applied Physics Letters, 2008), whose shifts were 0.25 to 0.6 V in size (Sivasubramani et al., VLSI Symposium 2007).", "limits": "There is no silicon channel, gate metal or fixed charge, and the layer was put at the interface by hand. The potentials have no explicit long-range electrostatics. PET-MAD's energies favour large dipoles more than r²SCAN's do, so it probably exaggerates differences between layers. The slab's free faces can set its gap. The melt's height is fixed by an assumed volume for each oxide, which the added thickness mostly repeats.", "note": "This is one small glass. Its step scatters from glass to glass by 0.6 to 1.2 V, depending on the layer, so only the mean of many is a prediction. A state's shares are as the DFT code divides it among the atoms, and another division would give other shares.", "zero_of_the_shifts": "The blank only adds HfO₂ to HfO₂, which should shift nothing, yet its vacuum step lies 0.26 ± 0.05 V from that of the stack with no layer, for an unknown cause. So the zero of these shifts is unsure by about that much, and those from the blank were mostly more negative than the measured ones.", "threshold_shift_of_all_cells_V": {"mean": -0.779, "standard_error": 0.09, "cells": 127, "mean_from_the_stack_with_no_layer": -0.516}, "r2SCAN": {"vacuum_step_hafnia_less_silica_eV": -0.564, "slab_gap_eV": 4.419, "highest_filled_state_shares": {"Si": 0.0, "O": 0.94, "Hf": 0.04, "Sr": 0.01, "B": 0.02}, "lowest_empty_state_shares": {"Si": 0.0, "O": 0.4, "Hf": 0.57, "Sr": 0.03, "B": 0.0}, "threshold_shift_V": -1.268, "largest_force_left_eV_per_angstrom": 0.091, "dopants": {"B": {"effective_coordination_number": 2.92, "oxygen_bond_angstrom": 1.372, "share_of_its_oxygens_on_Si": 0.36, "share_of_its_oxygens_on_Hf": 0.36}, "Sr": {"effective_coordination_number": 5.17, "oxygen_bond_angstrom": 2.525, "share_of_its_oxygens_on_Si": 0.47, "share_of_its_oxygens_on_Hf": 0.47}}, "Si_O_Si_bridges": 43, "oxygens_on_one_Si": 10, "O_O_bonds": 0}, "structure_from_the_learned_potentials": {"cell_angstrom": [10.5, 10.5, 29.0], "elements": "Si O O O O Si O Si O O O O O O O O Si O O O O Si Si O Si Si Si Si O O O O O O O O O Si O O O Si Si O O O Si O Si Si Si Si O O Si O O O O O O O Si Si O O Si Si O Si O O Hf O O O Hf O O Hf O Hf Hf Hf O O O Hf Hf Hf O O O O O O O O O O O Hf O Hf Hf O O O Hf Hf O Hf O Hf O O O O O Hf Hf O O O O O Hf O O O O Hf Hf O Hf O O O O O O O Hf Hf Sr O Sr Sr O O O B O O O B B O O O Sr B", "tags": "111110011001101000000000011101110111111111001001100110110110101100000001212111111121211212121212122122221121111111212222212221112212211122221222111111111111111111", "positions_angstrom": [[1.429, 9.571, 11.51], [5.792, 3.693, 11.216], [0.092, 8.353, 15.371], [1.808, 7.994, 11.323], [4.11, 0.046, 10.43], [8.188, 0.898, 6.845], [1.486, 5.811, 5.196], [4.221, 0.167, 12.04], [10.094, 6.496, 11.243], [5.612, 6.841, 7.193], [10.018, 4.666, 8.456], [8.275, 3.376, 10.14], [9.352, 5.807, 13.752], [2.063, 1.444, 7.816], [8.79, 9.246, 10.343], [3.98, 1.221, 5.868], [5.26, 0.381, 6.438], [0.76, 6.857, 7.512], [5.217, 0.581, 8.039], [10.128, 4.132, 5.949], [8.543, 2.496, 7.172], [6.962, 6.324, 7.991], [1.515, 7.2, 6.105], [6.756, 0.891, 6.033], [4.861, 9.972, 9.147], [1.199, 6.507, 11.146], [9.735, 2.661, 10.362], [1.328, 8.08, 16.279], [9.312, 0.175, 5.871], [0.466, 3.679, 10.715], [7.709, 5.443, 11.698], [1.738, 5.413, 12.251], [3.102, 7.544, 6.319], [10.463, 9.602, 12.238], [4.525, 1.676, 12.475], [2.636, 10.225, 12.475], [6.255, 9.388, 9.748], [10.135, 2.241, 13.17], [1.42, 10.397, 10.108], [10.277, 1.701, 9.164], [6.622, 5.414, 9.326], [4.478, 3.296, 12.141], [1.259, 4.335, 5.91], [4.125, 8.691, 8.454], [1.637, 5.896, 9.717], [7.865, 5.227, 7.126], [2.407, 1.551, 6.186], [8.416, 7.868, 12.574], [8.875, 6.356, 12.307], [0.943, 5.465, 8.333], [9.067, 4.085, 7.204], [7.726, 9.17, 9.136], [7.746, 10.234, 12.69], [0.387, 9.993, 7.735], [8.866, 9.298, 11.951], [10.274, 1.115, 14.25], [1.448, 0.438, 5.49], [4.183, 4.099, 13.466], [3.114, 3.39, 11.167], [7.754, 7.709, 8.424], [9.668, 1.732, 11.7], [8.077, 10.421, 8.19], [7.08, 4.454, 10.578], [1.693, 3.833, 11.76], [0.643, 8.482, 5.553], [5.111, 9.277, 6.114], [0.287, 9.986, 6.112], [4.492, 8.036, 6.997], [2.027, 2.975, 5.452], [0.948, 0.635, 8.736], [1.867, 4.512, 7.413], [1.204, 2.935, 13.074], [8.52, 9.736, 22.265], [9.127, 3.474, 13.504], [4.639, 9.729, 23.752], [6.1, 2.812, 19.826], [10.306, 0.935, 19.58], [5.333, 9.727, 12.755], [9.274, 0.245, 17.987], [2.348, 6.269, 18.446], [6.392, 4.573, 18.021], [4.981, 8.017, 19.715], [0.685, 0.975, 23.362], [2.378, 9.709, 18.502], [7.404, 0.987, 21.982], [8.781, 6.316, 20.189], [8.802, 7.94, 18.177], [5.936, 0.982, 23.376], [7.548, 6.285, 18.556], [3.277, 6.22, 22.271], [6.722, 1.024, 18.157], [1.83, 9.722, 23.79], [6.332, 8.062, 18.016], [4.639, 6.224, 23.753], [3.561, 6.223, 20.135], [1.831, 6.22, 23.79], [4.515, 0.507, 15.573], [7.084, 6.236, 23.804], [1.834, 2.721, 23.789], [1.037, 8.025, 17.976], [4.689, 4.48, 21.788], [0.687, 7.973, 23.367], [4.685, 0.977, 21.79], [0.686, 4.473, 23.366], [2.177, 2.932, 18.217], [1.483, 0.97, 18.288], [4.642, 2.732, 23.745], [1.097, 4.676, 18.111], [7.656, 2.922, 18.284], [10.175, 8.0, 19.68], [10.075, 4.415, 15.477], [5.115, 1.042, 19.672], [0.942, 2.77, 16.387], [10.246, 4.565, 19.675], [9.932, 0.987, 21.778], [3.569, 2.668, 19.893], [9.936, 7.981, 21.783], [4.689, 7.972, 21.793], [9.889, 9.736, 23.736], [5.936, 4.482, 23.378], [8.522, 6.236, 22.271], [3.579, 4.651, 18.063], [7.407, 7.984, 21.985], [7.085, 2.734, 23.798], [7.082, 9.734, 23.795], [8.8, 9.682, 20.213], [4.932, 4.482, 19.582], [3.59, 9.749, 20.15], [2.158, 0.972, 21.974], [9.89, 6.231, 23.744], [8.791, 2.628, 19.943], [8.52, 2.737, 22.267], [3.275, 9.723, 22.273], [8.858, 4.732, 18.26], [7.624, 9.7, 18.598], [0.858, 9.664, 19.927], [9.934, 4.484, 21.782], [2.163, 7.971, 21.981], [7.407, 4.489, 21.987], [2.159, 4.472, 21.976], [0.771, 2.8, 19.776], [9.892, 2.732, 23.738], [5.938, 7.98, 23.38], [3.275, 2.724, 22.268], [4.778, 8.701, 15.992], [4.14, 0.423, 17.941], [2.518, 4.556, 15.083], [2.112, 0.927, 14.869], [3.646, 7.966, 18.225], [9.002, 2.652, 16.725], [3.489, 2.33, 16.686], [10.149, 3.212, 16.244], [6.12, 9.751, 19.991], [6.078, 6.259, 19.922], [6.746, 9.294, 14.643], [9.477, 4.562, 14.271], [6.598, 9.737, 13.402], [2.255, 6.719, 16.219], [2.324, 9.404, 16.335], [0.85, 6.341, 19.915], [8.986, 10.067, 15.44], [4.145, 1.126, 16.678]]}, "structure_after_r2SCAN": {"cell_angstrom": [10.5, 10.5, 29.0], "elements": "Si O O O O Si O Si O O O O O O O O Si O O O O Si Si O Si Si Si Si O O O O O O O O O Si O O O Si Si O O O Si O Si Si Si Si O O Si O O O O O O O Si Si O O Si Si O Si O O Hf O O O Hf O O Hf O Hf Hf Hf O O O Hf Hf Hf O O O O O O O O O O O Hf O Hf Hf O O O Hf Hf O Hf O Hf O O O O O Hf Hf O O O O O Hf O O O O Hf Hf O Hf O O O O O O O Hf Hf Sr O Sr Sr O O O B O O O B B O O O Sr B", "tags": "111110011001101000000000011101110111111111001001100110110110101100000001212111111121211212121212122122221121111111212222212221112212211122221222111111111111111111", "positions_angstrom": [[1.456, 9.619, 11.524], [5.865, 3.7, 11.217], [0.573, 8.467, 15.254], [1.828, 8.042, 11.323], [4.143, 0.067, 10.436], [8.188, 0.898, 6.845], [1.486, 5.811, 5.196], [4.24, 0.224, 12.043], [10.104, 6.556, 11.235], [5.612, 6.841, 7.193], [10.018, 4.666, 8.456], [8.338, 3.419, 10.168], [9.31, 5.953, 13.745], [2.063, 1.444, 7.816], [8.864, 9.242, 10.268], [3.98, 1.221, 5.868], [5.26, 0.381, 6.438], [0.76, 6.857, 7.512], [5.217, 0.581, 8.039], [10.128, 4.132, 5.949], [8.543, 2.496, 7.172], [6.962, 6.324, 7.991], [1.515, 7.2, 6.105], [6.756, 0.891, 6.033], [4.861, 9.972, 9.147], [1.209, 6.565, 11.132], [9.796, 2.695, 10.383], [1.798, 8.408, 16.218], [9.312, 0.175, 5.871], [0.54, 3.718, 10.671], [7.715, 5.527, 11.672], [1.761, 5.476, 12.231], [3.102, 7.544, 6.319], [10.476, 9.662, 12.221], [4.47, 1.755, 12.444], [2.669, 10.268, 12.47], [6.263, 9.383, 9.739], [10.297, 2.321, 13.19], [1.452, 10.415, 10.101], [10.288, 1.708, 9.179], [6.633, 5.413, 9.319], [4.511, 3.369, 12.093], [1.259, 4.335, 5.91], [4.125, 8.691, 8.454], [1.636, 5.938, 9.704], [7.865, 5.227, 7.126], [2.407, 1.551, 6.186], [8.4, 7.975, 12.518], [8.866, 6.459, 12.28], [0.943, 5.465, 8.333], [9.067, 4.085, 7.204], [7.735, 9.169, 9.126], [7.753, 10.381, 12.451], [0.387, 9.993, 7.735], [8.892, 9.38, 11.869], [10.496, 1.23, 14.295], [1.448, 0.438, 5.49], [4.212, 4.182, 13.406], [3.195, 3.52, 11.074], [7.754, 7.709, 8.424], [9.761, 1.8, 11.742], [8.077, 10.421, 8.19], [7.13, 4.485, 10.578], [1.774, 3.906, 11.704], [0.643, 8.482, 5.553], [5.111, 9.277, 6.114], [0.287, 9.986, 6.112], [4.492, 8.036, 6.997], [2.027, 2.975, 5.452], [0.948, 0.635, 8.736], [1.867, 4.512, 7.413], [1.354, 2.977, 12.998], [9.01, 10.158, 22.195], [9.336, 3.604, 13.504], [5.129, 10.151, 23.681], [6.57, 3.232, 19.778], [10.773, 1.341, 19.506], [5.383, 9.863, 12.811], [9.739, 0.65, 17.918], [2.826, 6.661, 18.399], [6.844, 4.997, 17.962], [5.449, 8.445, 19.652], [1.175, 1.397, 23.292], [2.824, 10.113, 18.443], [7.895, 1.409, 21.912], [9.252, 6.752, 20.104], [9.255, 8.372, 18.068], [6.426, 1.404, 23.306], [8.004, 6.708, 18.484], [3.767, 6.642, 22.201], [7.169, 1.444, 18.112], [2.32, 10.144, 23.72], [6.777, 8.5, 17.949], [5.129, 6.646, 23.683], [4.046, 6.644, 20.069], [2.321, 6.642, 23.72], [4.85, 0.855, 15.488], [7.574, 6.658, 23.734], [2.324, 3.143, 23.719], [1.477, 8.384, 17.892], [5.179, 4.902, 21.718], [1.177, 8.395, 23.297], [5.175, 1.399, 21.72], [1.176, 4.894, 23.296], [2.653, 3.342, 18.167], [1.952, 1.379, 18.244], [5.132, 3.154, 23.675], [1.558, 5.084, 18.005], [8.103, 3.344, 18.239], [10.633, 8.4, 19.601], [10.489, 4.67, 15.291], [5.571, 1.455, 19.603], [1.357, 3.123, 16.328], [10.713, 4.976, 19.595], [10.422, 1.409, 21.708], [4.04, 3.073, 19.828], [10.426, 8.403, 21.713], [5.179, 8.394, 21.723], [10.379, 10.158, 23.666], [6.426, 4.904, 23.308], [9.012, 6.658, 22.201], [4.048, 5.047, 18.029], [7.897, 8.406, 21.915], [7.575, 3.155, 23.728], [7.572, 10.156, 23.725], [9.283, 10.101, 20.14], [5.413, 4.901, 19.529], [4.062, 10.177, 20.078], [2.648, 1.394, 21.904], [10.38, 6.652, 23.674], [9.27, 3.048, 19.874], [9.01, 3.159, 22.197], [3.765, 10.145, 22.202], [9.309, 5.154, 18.196], [8.078, 10.134, 18.55], [1.326, 10.049, 19.85], [10.424, 4.906, 21.712], [2.653, 8.393, 21.911], [7.897, 4.911, 21.917], [2.649, 4.894, 21.906], [1.243, 3.22, 19.707], [10.383, 3.154, 23.668], [6.428, 8.402, 23.31], [3.765, 3.146, 22.198], [5.123, 9.032, 15.948], [4.588, 0.812, 17.867], [2.662, 4.968, 15.013], [2.458, 1.336, 14.83], [4.084, 8.384, 18.183], [9.42, 3.054, 16.692], [3.912, 2.715, 16.623], [10.564, 3.54, 16.173], [6.592, 10.172, 19.947], [6.554, 6.69, 19.856], [7.028, 9.55, 14.554], [9.684, 4.731, 14.202], [6.722, 9.932, 13.323], [2.809, 7.113, 16.174], [2.684, 9.797, 16.259], [1.325, 6.742, 19.849], [9.361, 10.02, 15.415], [4.551, 1.502, 16.599]]}, "run_times": ["melt and quench of 2 cells with the learned potential PET-MAD, 64 runs (162 atoms): 2,868 to 6,389 s each on 4 vCPUs (AMD EPYC).", "r²SCAN relaxation, 128 runs (162 atoms): 114 to 1,656 s each on 16 vCPUs (AMD EPYC, Intel Xeon).", "HSE06 single point, 4 runs (162 atoms): 556 to 766 s each on 16 vCPUs (AMD EPYC, Intel Xeon)."]}